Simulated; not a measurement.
{"property": "adsorption energy", "adsorbate": "SiH(NMe2)3", "adsorbate_name": "tris(dimethylamino)silane", "adsorbate_formula": "C6H19N3Si", "surface": "bare hexagonal La₂O₃(0001)", "series": ["Adsorption of the dimethylaminosilanes on bare hexagonal La₂O₃(0001), changing the number of amino groups", "Adsorption of SiH(NMe2)3 on bare oxides, changing the oxide"], "definition": "The energy of the slab with one adsorbate, less those of the relaxed clean slab and the free adsorbate, so that a negative one means binding. It has no zero-point, thermal or spin–orbit term.", "method": "Plane-wave PAW DFT, with a dipole correction and Gaussian smearing of 0.01 eV, extrapolated to none. r²SCAN+rVV10 relaxed the slabs at a cutoff of 570 eV with the Γ point. rev-vdW-DF2, RPBE-D3, HSE06-D3 and ωB97M-V are self-consistent single points on those structures, at 510 eV (570 for ωB97M-V). D3 is the dftd3 library's, with zero damping for RPBE and Becke–Johnson damping for HSE06. The free adsorbate is in a box, at Γ, relaxed from a conformer that the learned potential OrbMol chose. The DFT code's cutoffs are the middle of a smooth edge, and its single points have its search for lower electronic states. The slab's runs have no spin, and that with the adsorbate was tested for a magnetic state.", "slab": "The slab was cut from the bulk crystal, with 2 layers of five planes, of which the lowest is held. Its back is bare and relaxed. Its cell has 54 O and 36 La, and one adsorbate on one side, which is 0.83 per nm².", "search": "The learned potential PET-MAD with D3 and another learned potential proposed poses from 240 starts and 48 further moves. DFT took a few steps in 10 trials, and went on to relax 4. The search was for the whole molecule, and didn't look for its reactions, whose products may lie much lower. Starts were put in contact, so a barrier may lie between the gas and a structure here.", "known_errors": "Against 25 measured energies of small molecules on bare MgO, TiO₂ and ZnO, r²SCAN+rVV10 passed our check. It missed them by 0.12 eV on average (20% of their mean), always binding too strongly, and changes between like cases by 0.08 eV (23%). The other methods' errors in the energies were 9% in rev-vdW-DF2, 17% in RPBE-D3, 24% in HSE06-D3 and 19% in ωB97M-V. None of those adsorbates had Si, so this case counts as unchecked. In 76 adsorptions of molecules on silicon and, less often, its oxide and nitride, mostly weak ones, the mean differences from our values corrected to CCSD(T) were 8% (0.05 eV) for r²SCAN+rVV10, 10% for rev-vdW-DF2, 12% for ωB97M-V, 15% for RPBE-D3 and 17% for HSE06-D3. In 70 random cases, two searches that were at least as thorough as this one differed by over 0.05 eV in five (by up to 1.2 eV, or about 50%), and in a sixth only one of them found a minimum with the molecule whole. So a lower structure is missed in a few per cent or more. In 25 cases, 1.3 to 2 times the area moved the energy by 0.02 eV on average (1%), and 0.19 at most. In 27 cases on nine crystalline faces, a slab half as thick again moved it by 0.01 eV on average (1%) and 0.08 at most, but on rutile TiO₂(110) the thickness moved it by up to 0.3 eV (12%).", "adsorption_energy_eV": {"r²SCAN+rVV10": -1.35, "rev-vdW-DF2": -0.98, "RPBE-D3": -0.91, "HSE06-D3": -1.8, "ωB97M-V": -1.46}, "agreement": "The 5 functionals agree on the sign. They span 0.89 eV, or 66% of r²SCAN+rVV10's value.", "log10_of_the_desorption_rate_per_s": {"about": "Only an estimate, which takes the binding energy for the barrier. Its prefactor of 1e16 per second is assumed, and could be off by two or three powers of ten. Each 0.1 eV of error in the energy is about another, and r²SCAN+rVV10 mostly binds too strongly, so the true rate is probably higher, and may lie outside the range. A reaction may come first.", "150 °C": {"r²SCAN+rVV10": 0, "range_over_the_functionals": [-5, 5]}, "300 °C": {"r²SCAN+rVV10": 4, "range_over_the_functionals": [0, 8]}}, "in_r²SCAN+rVV10": {"geometry": {"about": "A bond here is a distance within 0.4 Å of the sum of two covalent radii, or 0.3 Å with H.", "binding": "Its Si is bonded to 1 O of the surface; 2 of its N are each bonded to 1 La of the surface; 1 of its H is bonded to 2 La of the surface.", "bonds_to_the_surface": {"adsorbate Si (which had bonds to 1 H and 3 N) to surface O (which had bonds to 3 La)": {"ang": [1.67], "bond_index_ICOBI": [0.7]}, "adsorbate N (which had bonds to 2 C and 1 Si) to surface La (which had bonds to 6 O)": {"ang": [2.82, 2.84], "bond_index_ICOBI": [0.26, 0.25]}, "adsorbate H (which had bonds to 1 Si) to surface La (which had bonds to 6 O)": {"ang": [2.52, 2.63], "bond_index_ICOBI": [0.17, 0.12]}}, "height_of_its_lowest_Si_over_the_outermost_O_ang": 1.92, "its_most_changed_bonds_free_and_adsorbed_ang": {"Si–H": [[1.49, 1.721]], "Si–N": [[1.716, 1.808], [1.718, 1.803], [1.713, 1.772]], "C–N": [[1.446, 1.464], [1.447, 1.464], [1.445, 1.458], [1.448, 1.437]]}, "largest_move_in_the_slab_but_for_H_ang": {"O": 0.53}, "shortest_distance_to_its_periodic_images_ang": 4.56}, "parts_of_the_energy_eV": {"straining_the_slab": 0.96, "straining_the_adsorbate": 3.62, "between_its_periodic_images_without_the_slab": 0.0, "joining_the_two_in_those_shapes": -5.93}, "rVV10's_term_within_the_whole_eV": -0.76, "bader_charges_e": {"net_on_the_adsorbate's_atoms": 0.11, "at_its_closest_bonds_before_and_after": {"adsorbate Si (which had bonds to 1 H and 3 N)": [3.12, 3.17], "surface O (which had bonds to 3 La)": [-1.38, -1.56], "adsorbate N (which had bonds to 2 C and 1 Si)": [-1.53, -1.47], "adsorbate H (which had bonds to 1 Si)": [-0.72, -0.67]}}, "dipole_of_the_free_adsorbate_debye": 0.69, "shift_of_the_vacuum_level_on_adsorption_eV": -0.08, "other_relaxed_structures": [{"binding": "2 of its N are each bonded to 1 La of the surface.", "closest_bonds": ["adsorbate N (which had bonds to 2 C and 1 Si) to surface La (which had bonds to 6 O), 2.86 Å", "adsorbate N (which had bonds to 2 C and 1 Si) to surface La (which had bonds to 6 O), 2.94 Å"], "energy_from_the_same_zero_eV": -1.05}], "structure": {"about": "In Å, from the slab's nearest atom, with z along the outward normal.", "cell_ang": [[11.786, 0.0, 0.0], [-5.893, 10.207, 0.0], [0.0, 0.0, 31.0]], "adsorbate": ["Si 0.06 -0.80 1.46", "H 0.13 -2.23 0.50", "C -0.36 1.95 2.20", "N -0.01 0.60 2.55", "C 0.16 0.40 3.96", "H -0.89 2.44 3.02", "H -1.06 1.99 1.36", "H 0.51 2.59 1.95", "H 0.38 -0.65 4.19", "H -0.74 0.68 4.53", "H 1.00 1.00 4.38", "C 2.06 -2.65 2.32", "N 1.75 -1.31 1.84", "C 2.70 -0.35 2.41", "H 1.39 -3.38 1.87", "H 1.98 -2.71 3.42", "H 3.08 -2.93 2.05", "H 2.70 -0.38 3.51", "H 2.46 0.66 2.09", "H 3.71 -0.59 2.07", "C -2.55 -0.71 2.54", "N -1.55 -1.52 1.86", "C -1.65 -2.90 2.34", "H -2.53 0.32 2.18", "H -2.41 -0.69 3.63", "H -3.55 -1.11 2.34", "H -2.64 -3.31 2.13", "H -0.92 -3.53 1.84", "H -1.49 -2.96 3.43"], "nearest_atoms_of_the_slab": ["O 0.00 0.00 0.00", "O -1.94 3.17 -0.54", "La 2.01 -1.43 -0.96", "La -1.92 -1.45 -0.95", "O 4.00 -0.26 -0.54", "O 2.08 -3.73 -0.68", "La 0.06 2.10 -1.12", "O -1.97 -3.74 -0.67", "O 2.04 3.15 -0.46", "O -3.89 -0.26 -0.49", "O 0.05 -2.33 -2.48", "La 0.06 -4.81 -1.07", "La -3.90 2.01 -1.07", "La 4.00 2.03 -1.06", "La -3.93 -4.82 -1.10", "La 4.04 -4.80 -1.13", "O 5.95 -3.66 -0.41"]}}, "orbital_levels_from_the_vacuum_eV": {"about": "A thin slab's edges differ from a thick crystal's, and may be those of either face. An empty level within 1.2 eV of the vacuum is left out.", "r²SCAN+rVV10": {"clean_slab_over_the_whole_zone": {"highest_filled": -5.74, "lowest_empty": -1.34}, "free_adsorbate": {"highest_filled": -4.91}, "clean_slab_on_the_mesh": {"highest_filled": -5.81, "lowest_empty": -1.34}, "with_the_adsorbate_on_the_mesh": {"highest_filled": -4.27, "lowest_empty": -1.28, "shares_of_those_on_the_adsorbate": [0.97, 0.0]}}, "HSE06": {"clean_slab_over_the_whole_zone": {"highest_filled": -6.36}, "free_adsorbate": {"highest_filled": -5.6}, "clean_slab_on_the_mesh": {"highest_filled": -6.44}, "with_the_adsorbate_on_the_mesh": {"highest_filled": -4.92, "shares_of_those_on_the_adsorbate": [0.97]}}}, "runs_below": "They are those on the slab with its adsorbate, and any that ran out of memory. The references' had like inputs, and are left out with their warnings. The first steps were stopped after six on purpose, which the DFT code can call a failure.", "run_times": ["relaxations with a learned potential, and not DFT (119 atoms): 42 s on one shared H100.", "search for poses with the learned potential PET-MAD-S 1.6.0 and D3 (119 atoms): 1,117 s on 16 vCPUs (AMD EPYC).", "r²SCAN+rVV10 first steps from several poses in the DFT code, 3 runs (119 atoms): 192 to 620 s each on 8 vCPUs (AMD EPYC).", "r²SCAN+rVV10 relaxation, 4 runs (119 atoms): 206 to 2,174 s each on 8 vCPUs (Intel Xeon).", "r²SCAN+rVV10 single point, 2 runs (119 atoms): 174 to 247 s each on 8 vCPUs (AMD EPYC).", "rev-vdW-DF2 and RPBE single points (119 atoms): 51 s on 8 vCPUs (AMD EPYC).", "HSE06 single point (119 atoms): 450 s on 8 vCPUs (AMD EPYC).", "run in the DFT code that needed more memory: 1,328 s on 8 vCPUs (Intel Xeon).", "ωB97M-V single point (119 atoms): 727 s on 16 vCPUs (AMD EPYC)."]}